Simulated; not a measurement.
{"formula": "LiCrSnS4", "space_group": "Imma", "property": "magnetic ground state among collinear orders", "method": {"name": "r²SCAN", "program": "dft", "known_error": "On insulators without a U in our tests, it told rightly whether a magnet has a net moment or is an antiferromagnet in 124 of 135, missed measured ordered moments by 0.4 μB on average, and gave an order to 9 of 22 that really have none. Its competing phases and elements may have used any of our builds. Put on one zero, their energies agreed within 0.13 meV per atom in nine of ten, but about one magnetic run in fifty ended in another state."}, "notes": ["The moments are spins alone, and a site's is that within a sphere whose radius is about 0.4 of its atom's shortest bond.", "A label such as S1 counts that element's sites, in the structure's order.", "The values with spin–orbit coupling rest on a further run, with no atom moved and the spins started along c. All the others leave it out."], "caution": "Some of these results are doubtful; see the notes after them.", "structure": {"cell": {"a": 7.212, "b": 7.449, "c": 10.303}, "sites": [["Li", "4e", 0, 0.25, 0.6358], ["Cr", "4c", 0.25, 0.25, 0.25], ["Sn", "4a", 0, 0, 0], ["S", "8h", 0, 0.0297, 0.2458], ["S", "8i", 0.2453, 0.25, 0.0141]], "relaxed_in": "r²SCAN", "starting_structure": "a calculated one, made by putting other elements into a structure from the Materials Project or the Crystallography Open Database and relaxing it with the learned potential PET-OMat"}, "values": {"magnetic_order": "antiferromagnetic", "kind_of_order_is_decided_in_this_method": true, "net_moment_μB_per_formula_unit": 0.0, "site_moments_μB": {"Cr": [2.75, -2.75], "S1": [0.07, -0.07], "S2": [0.03, -0.03]}, "with_spin_orbit": {"sizes_of_spin_moments_μB": {"Cr": 2.75}}, "without_it_on_the_same_k_points": {"sizes_of_spin_moments_μB": {"Cr": 2.75}}, "list_of_orders": [{"order": "the ground state's order (spins opposed in none of the Cr–Cr pairs at 3.61 Å, all at 6.36 Å and none at 7.45 Å)", "energy_meV_per_magnetic_atom": -19.0}, {"order": "spins opposed in none of the Cr–Cr pairs at 3.61 Å, half at 6.36 Å and all at 7.45 Å", "energy_meV_per_magnetic_atom": -9.5}, {"order": "spins opposed in half of the Cr–Cr pairs at 3.61 Å, half at 6.36 Å and all at 7.45 Å", "energy_meV_per_magnetic_atom": -0.8}, {"order": "spins opposed in half of the Cr–Cr pairs at 3.61 Å, half at 6.36 Å and none at 7.45 Å", "energy_meV_per_magnetic_atom": -0.7}, {"order": "parallel spins", "energy_meV_per_magnetic_atom": 0}, {"order": "spins opposed in all of the Cr–Cr pairs at 3.61 Å, all at 6.36 Å and none at 7.45 Å", "energy_meV_per_magnetic_atom": 10.6}]}, "ground_state": {"method": "r²SCAN", "program": "dft", "energy_above_hull_meV_per_atom": 0}, "notes_on_the_results": {"notes": ["By their coarse meshes of k-points, the list's energies can be several meV off.", "Spins are parallel out to 3.61 Å, and opposed in all of the Cr–Cr pairs at 6.36 Å and in none at 7.21 Å. The spins form alternating (001) layers, 5.2 Å apart.", "This is the lowest state found from nine collinear starts. The list's distances and energies, per Cr, are from rougher runs with fewer k-points, on the structure relaxed from parallel spins. With the two compared states relaxed and with the full k-points, this state lies 19.1 meV per Cr below parallel spins. The list leaves out further states, from +13.9 up.", "Without a U, the gap in r²SCAN of a compound with moments on an open d shell can be several times too narrow."]}}